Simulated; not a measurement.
{"formula": "K2CO3", "space_group": "P2_1/c", "property": "electric field gradients and quadrupole couplings", "method": {"name": "r²SCAN", "program": "dft", "known_error": "In our tests on 74 crystals, 83 quadrupole couplings of various elements lay typically 10% from the measured ones, and within 25% four times in five, though small ones can be far off."}, "notes": ["The gradients are for atoms at rest. Vzz is the tensor's principal value of largest size. A coupling is the size of eQVzz/h, for the isotope's tabulated quadrupole moment Q (Stone, IAEA, INDC(NDS)-0833, 2021). A site's number counts its element's sites in the structure's order.", "The remaining notes are on the crystal's structure and ground state.", "The gap in r²SCAN is typically 20 to 30% too narrow, by our tests."], "caution": "Some of these results are doubtful; see the notes after them.", "values": {"sites": {"K1": {"Vzz_1e21_V_per_m2": 1.01, "asymmetry": 0.66, "Vzz_axis": "at 84° to its shortest bond (to O)", "isotope": "39K", "quadrupole_coupling_size_MHz": 1.47, "highest_NQR_line_MHz": 0.785}, "K2": {"Vzz_1e21_V_per_m2": 2.33, "asymmetry": 0.41, "Vzz_axis": "towards a neighbouring C", "isotope": "39K", "quadrupole_coupling_size_MHz": 3.4, "highest_NQR_line_MHz": 1.75}, "C": {"Vzz_1e21_V_per_m2": 3.09, "asymmetry": 0.03}, "O1": {"Vzz_1e21_V_per_m2": -12.3, "asymmetry": 0.94, "isotope": "17O", "quadrupole_coupling_size_MHz": 7.6, "highest_NQR_line_MHz": 2.03}, "O2": {"Vzz_1e21_V_per_m2": -12.2, "asymmetry": 0.97, "isotope": "17O", "quadrupole_coupling_size_MHz": 7.56, "highest_NQR_line_MHz": 2.01}, "O3": {"Vzz_1e21_V_per_m2": -12.2, "asymmetry": 0.95, "isotope": "17O", "quadrupole_coupling_size_MHz": 7.57, "highest_NQR_line_MHz": 2.02}}}, "structure": {"cell": {"a": 5.636, "b": 9.784, "c": 6.839, "beta": 99.38}, "sites": [["K", "4e", 0.2362, 0.2358, 0.4698], ["K", "4e", 0.2595, 0.5824, 0.2955], ["C", "4e", 0.2524, 0.5829, 0.7483], ["O", "4e", 0.0854, 0.6377, 0.8307], ["O", "4e", 0.235, 0.0431, 0.1905], ["O", "4e", 0.4375, 0.6536, 0.7201]], "relaxed_in": "r²SCAN", "starting_structure": "a measured one from the Crystallography Open Database"}, "ground_state": {"method": "r²SCAN", "program": "dft", "energy_above_hull_meV_per_atom": 0, "magnetic_order": "none"}, "notes_on_the_results": {"notes": ["Where the asymmetry is near 1, Vzz's sign and axis say little."]}, "run_times": {"this_property": ["r²SCAN single point with electric field gradients (24 atoms, 120 k-points): 10 s on 16 vCPUs (AMD EPYC)."]}}